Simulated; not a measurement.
{"material": "amorphous SiO₂/largely crystalline HfO₂ with an oxide layer of 50% Nb and 50% Zr, at 10.9×10¹⁴ cations/cm²", "family": "thinner and thicker dipole layers between amorphous silica and largely crystalline hafnia", "design": {"dopant": "Zr", "codopant": "Nb", "share": 50, "cations": 12}, "added_cations_1e14_per_cm2": {"Nb": 5.44, "Zr": 5.44}, "method": "Learned potentials made this structure. NEP89 quenched the two films, and PET-MAD relaxed them, and then, with every mass set to 25 u, melted the middle of the stack at 5000 K, held it at 3200 K for 4.5 ps, cooled it to 1400 K in 9 ps and then to 100 K, and relaxed it. r²SCAN at 500 eV (PAW, Γ point, dipole correction) then relaxed it for up to 12 steps, towards 0.12 eV/Å. Atoms tagged 0 stayed where the potentials put them, and those tagged 2 moved as one body. The undoped stacks' and crystalline oxides' values were calculated beforehand in the DFT code, with the same PAW files. A threshold shift is the vacuum step of a blank, which is the same stack with a layer of HfO₂, less this stack's. The blank's layer has as many cations as this one. What HSE06 adds to the blank is taken from a blank with eight. No cell was tested for whether bonds still join the silica to the hafnia.", "check_against_measurements": "At this dose the method failed its check. With La, Al and Y, mean shifts from the blank were 0.37 V off, where predicting no shift gives 0.29, though the three came out in the measured order. From the stack with no layer, which wasn't the check's zero, they were 0.20 V off. The measured values were interpolated or scaled from other doses, and the other elements and quantities are unchecked at this one. No measured shift was compared for Nb. No measured shift was compared for Zr.", "limits": "There is no silicon channel, gate metal or fixed charge, and the layer was put at the interface by hand. The potentials have no explicit long-range electrostatics. PET-MAD's energies favour large dipoles more than r²SCAN's do, so it probably exaggerates differences between layers. The slab's free faces can set its gap. The melt's height is fixed by an assumed volume for each oxide, which the added thickness mostly repeats.", "note": "This is one small glass. Its step scatters from glass to glass by 0.6 to 1.2 V, depending on the layer, so only the mean of many is a prediction. A state's shares are as the DFT code divides it among the atoms, and another division would give other shares.", "zero_of_the_shifts": "The blank only adds HfO₂ to HfO₂, which should shift nothing, yet its vacuum step lies 0.41 ± 0.05 V from that of the stack with no layer, for an unknown cause. So the zero of these shifts is unsure by about that much, and those from the blank were mostly more negative than the measured ones. This layer's mean shift is negative from the blank and positive from the stack with no layer, so the calculation doesn't show which way it moves a threshold.", "threshold_shift_of_all_cells_V": {"mean": -0.252, "standard_error": 0.07, "cells": 127, "mean_from_the_stack_with_no_layer": 0.148}, "r2SCAN": {"vacuum_step_hafnia_less_silica_eV": -0.602, "slab_gap_eV": 3.056, "highest_filled_state_shares": {"O": 0.96, "Si": 0.0, "Hf": 0.04, "Zr": 0.0, "Nb": 0.0}, "lowest_empty_state_shares": {"O": 0.32, "Si": 0.01, "Hf": 0.02, "Zr": 0.05, "Nb": 0.61}, "threshold_shift_V": -1.485, "largest_force_left_eV_per_angstrom": 0.045, "dopants": {"Nb": {"effective_coordination_number": 4.77, "oxygen_bond_angstrom": 1.926, "share_of_its_oxygens_on_Si": 0.22, "share_of_its_oxygens_on_Hf": 0.44}, "Zr": {"effective_coordination_number": 5.32, "oxygen_bond_angstrom": 2.099, "share_of_its_oxygens_on_Si": 0.12, "share_of_its_oxygens_on_Hf": 0.48}}, "Si_O_Si_bridges": 43, "oxygens_on_one_Si": 10, "O_O_bonds": 0}, "structure_from_the_learned_potentials": {"cell_angstrom": [10.5, 10.5, 31.0], "elements": "O O Si O Si O O O O O Si Si O O O O O O O Si O O Si O O O O O Si O O O O Si O Si O Si O O Si O O O Si O O O Si O Si Si Si Si Si O O O O O O O O O Si Si Si Si O Si O Si O O O Hf O O O O O O O Hf Hf O O O O O Hf Hf O O O O O O Hf Hf O O Hf O Hf O O Hf Hf O Hf Hf O O Hf O Hf O O Hf O O O O O O Hf O Hf O O Hf O O O Hf O Hf Hf O O Hf Hf O O Zr O O Zr O O Nb O O Nb O O Zr O O Nb O O O O Nb Nb O O Zr O O O O O O Zr O Zr Nb O O O", "tags": "111011001000011111000100110010101011101010011011010000000011000001111111212212121112222111212211112111111221122112221222212122221122111211222112111111111111111111111111111111111111111", "positions_angstrom": [[3.267, 3.303, 11.576], [10.17, 4.288, 9.421], [1.192, 0.647, 9.214], [2.556, 7.418, 8.737], [9.895, 3.724, 10.941], [6.538, 2.259, 11.848], [2.048, 0.667, 7.91], [3.734, 3.728, 5.977], [1.398, 9.66, 9.782], [0.396, 8.59, 7.693], [4.088, 7.032, 8.387], [5.14, 9.681, 6.858], [4.251, 5.845, 7.3], [1.712, 1.525, 12.859], [4.953, 7.836, 12.212], [10.264, 2.906, 16.237], [0.316, 7.483, 10.202], [0.788, 4.094, 11.726], [7.866, 5.01, 7.588], [4.957, 4.532, 6.661], [5.914, 10.472, 8.06], [8.075, 0.069, 9.534], [1.022, 4.642, 8.551], [4.654, 8.32, 7.597], [4.142, 0.931, 11.82], [6.391, 8.758, 10.162], [7.579, 8.41, 7.888], [7.849, 2.363, 8.327], [7.07, 3.839, 18.306], [9.134, 9.117, 5.816], [8.225, 5.922, 14.571], [1.551, 3.405, 7.639], [6.931, 4.163, 10.019], [1.189, 8.236, 9.041], [7.644, 8.622, 15.082], [0.711, 7.994, 11.722], [7.614, 7.909, 12.421], [7.139, 3.821, 8.407], [2.369, 8.045, 11.658], [9.204, 5.132, 5.445], [2.301, 4.546, 11.247], [6.347, 9.361, 5.783], [3.873, 10.435, 6.185], [2.17, 4.924, 9.66], [6.314, 8.663, 11.781], [7.524, 7.031, 5.702], [3.122, 5.729, 11.978], [10.246, 1.058, 8.632], [2.306, 0.413, 6.327], [1.857, 1.595, 10.326], [7.704, 5.474, 6.039], [7.001, 9.549, 8.883], [0.225, 5.644, 5.832], [2.143, 3.384, 6.097], [7.676, 8.526, 6.263], [5.615, 3.677, 7.878], [6.231, 4.824, 5.633], [2.024, 1.841, 5.593], [4.49, 6.79, 9.955], [9.346, 2.193, 10.66], [0.423, 7.21, 5.376], [0.58, 5.734, 7.426], [1.295, 9.807, 5.661], [1.266, 4.502, 5.268], [0.193, 8.676, 6.101], [3.724, 7.131, 11.404], [7.076, 3.799, 11.612], [8.834, 1.466, 9.288], [8.66, 4.218, 11.877], [5.612, 1.099, 12.563], [5.422, 1.339, 14.146], [2.789, 1.776, 11.638], [9.235, 6.872, 23.897], [0.582, 8.412, 21.297], [7.485, 9.625, 25.671], [5.738, 8.336, 25.291], [3.809, 8.137, 21.396], [2.24, 4.352, 23.708], [2.456, 8.428, 19.233], [3.989, 1.942, 25.73], [3.252, 2.192, 15.544], [5.369, 10.401, 16.826], [5.8, 7.249, 20.392], [9.242, 3.093, 25.296], [0.487, 0.508, 24.197], [5.743, 4.344, 23.711], [0.491, 1.942, 25.724], [2.55, 7.419, 15.724], [0.554, 0.376, 22.016], [9.371, 6.13, 20.146], [9.236, 8.337, 25.29], [9.318, 9.598, 21.551], [3.982, 9.626, 25.665], [7.486, 7.184, 25.718], [3.98, 5.278, 22.148], [2.369, 0.354, 20.05], [4.596, 8.035, 17.824], [0.309, 8.756, 17.67], [7.487, 5.753, 24.191], [5.609, 9.175, 21.619], [7.373, 0.222, 22.031], [2.019, 6.057, 20.143], [3.887, 6.922, 19.648], [1.731, 3.52, 17.722], [2.334, 9.534, 21.573], [3.984, 7.186, 25.717], [3.987, 4.382, 25.663], [2.071, 4.595, 21.619], [0.768, 1.74, 20.4], [0.483, 9.627, 25.662], [3.986, 5.755, 24.191], [6.492, 8.662, 16.729], [7.516, 5.622, 22.004], [7.491, 1.94, 25.732], [3.988, 0.508, 24.203], [0.489, 4.383, 25.659], [9.554, 10.222, 18.295], [5.741, 9.595, 23.713], [2.238, 6.875, 23.893], [5.742, 3.09, 25.298], [2.24, 1.622, 23.909], [9.227, 0.628, 20.165], [5.737, 6.868, 23.901], [7.011, 4.931, 19.544], [2.235, 9.598, 23.707], [9.239, 4.347, 23.708], [2.24, 3.094, 25.293], [5.74, 1.619, 23.916], [6.876, 1.557, 20.523], [3.443, 5.599, 17.792], [9.238, 1.623, 23.912], [7.489, 0.505, 24.204], [0.412, 5.604, 22.147], [1.926, 9.634, 14.256], [7.664, 8.304, 21.516], [2.236, 8.338, 25.287], [4.073, 0.048, 22.165], [5.826, 4.484, 21.416], [0.486, 5.757, 24.186], [7.492, 4.381, 25.666], [9.231, 9.598, 23.711], [9.275, 4.428, 21.516], [0.59, 7.423, 19.433], [0.488, 7.187, 25.713], [8.333, 4.396, 17.412], [6.503, 4.833, 14.755], [9.262, 8.633, 19.646], [5.554, 10.253, 19.884], [5.088, 1.807, 16.065], [7.131, 2.947, 15.33], [10.239, 8.305, 15.043], [4.058, 6.417, 16.285], [5.912, 6.85, 15.895], [7.687, 3.082, 21.534], [8.748, 7.552, 13.933], [3.729, 1.644, 18.003], [7.434, 2.314, 18.751], [3.644, 3.591, 18.72], [6.317, 10.16, 12.374], [0.456, 1.13, 18.364], [10.281, 4.219, 17.816], [0.29, 5.958, 17.87], [0.4, 3.123, 21.82], [7.411, 7.818, 18.247], [2.459, 10.16, 16.927], [0.543, 0.258, 13.536], [1.31, 8.865, 15.892], [10.046, 3.555, 19.534], [6.328, 4.636, 12.814], [1.719, 1.696, 16.706], [4.522, 4.983, 19.844], [9.313, 1.116, 13.718], [10.333, 7.111, 12.75], [8.273, 0.227, 16.857], [0.336, 0.461, 15.615], [5.269, 2.694, 20.624], [3.771, 10.089, 18.517], [0.194, 9.529, 12.162], [8.817, 1.692, 15.54], [7.71, 7.082, 20.0], [4.458, 4.966, 15.178], [2.402, 3.087, 20.275], [5.605, 3.624, 17.502]]}, "structure_after_r2SCAN": {"cell_angstrom": [10.5, 10.5, 31.0], "elements": "O O Si O Si O O O O O Si Si O O O O O O O Si O O Si O O O O O Si O O O O Si O Si O Si O O Si O O O Si O O O Si O Si Si Si Si Si O O O O O O O O O Si Si Si Si O Si O Si O O O Hf O O O O O O O Hf Hf O O O O O Hf Hf O O O O O O Hf Hf O O Hf O Hf O O Hf Hf O Hf Hf O O Hf O Hf O O Hf O O O O O O Hf O Hf O O Hf O O O Hf O Hf Hf O O Hf Hf O O Zr O O Zr O O Nb O O Nb O O Zr O O Nb O O O O Nb Nb O O Zr O O O O O O Zr O Zr Nb O O O", "tags": "111011001000011111000100110010101011101010011011010000000011000001111111212212121112222111212211112111111221122112221222212122221122111211222112111111111111111111111111111111111111111", "positions_angstrom": [[3.35, 3.304, 11.48], [10.185, 4.275, 9.416], [1.184, 0.646, 9.202], [2.556, 7.418, 8.737], [9.95, 3.696, 10.932], [6.622, 2.252, 11.734], [2.048, 0.667, 7.91], [3.734, 3.728, 5.977], [1.385, 9.663, 9.775], [0.396, 8.59, 7.693], [4.088, 7.032, 8.387], [5.14, 9.681, 6.858], [4.251, 5.845, 7.3], [1.828, 1.523, 12.774], [5.023, 7.808, 12.188], [10.695, 3.017, 15.916], [0.342, 7.448, 10.179], [0.85, 4.054, 11.706], [7.866, 5.01, 7.588], [4.957, 4.532, 6.661], [5.914, 10.472, 8.06], [8.069, 0.068, 9.54], [1.022, 4.642, 8.551], [4.654, 8.32, 7.597], [4.246, 0.926, 11.674], [6.401, 8.688, 10.108], [7.579, 8.41, 7.888], [7.849, 2.363, 8.327], [7.416, 3.929, 17.982], [9.134, 9.117, 5.816], [8.4, 5.93, 14.466], [1.551, 3.405, 7.639], [6.972, 4.204, 9.996], [1.189, 8.236, 9.041], [7.86, 8.66, 14.925], [0.791, 7.947, 11.682], [7.706, 7.845, 12.326], [7.139, 3.821, 8.407], [2.44, 8.035, 11.595], [9.204, 5.132, 5.445], [2.349, 4.535, 11.217], [6.347, 9.361, 5.783], [3.873, 10.435, 6.185], [2.182, 4.937, 9.641], [6.393, 8.603, 11.723], [7.524, 7.031, 5.702], [3.153, 5.718, 11.966], [10.238, 1.044, 8.604], [2.306, 0.413, 6.327], [1.894, 1.606, 10.272], [7.704, 5.474, 6.039], [7.001, 9.549, 8.883], [0.225, 5.644, 5.832], [2.143, 3.384, 6.097], [7.676, 8.526, 6.263], [5.615, 3.677, 7.878], [6.231, 4.824, 5.633], [2.024, 1.841, 5.593], [4.516, 6.756, 9.934], [9.395, 2.168, 10.645], [0.423, 7.21, 5.376], [0.58, 5.734, 7.426], [1.295, 9.807, 5.661], [1.266, 4.502, 5.268], [0.193, 8.676, 6.101], [3.784, 7.106, 11.388], [7.133, 3.805, 11.574], [8.836, 1.459, 9.282], [8.718, 4.2, 11.85], [5.722, 1.061, 12.417], [5.575, 1.25, 13.993], [2.886, 1.773, 11.545], [9.542, 6.938, 23.581], [0.87, 8.494, 21.014], [7.793, 9.691, 25.354], [6.045, 8.402, 24.975], [4.127, 8.199, 21.166], [2.547, 4.418, 23.391], [2.768, 8.538, 19.047], [4.297, 2.008, 25.413], [3.587, 2.313, 15.345], [5.655, 10.4, 16.626], [6.118, 7.324, 20.136], [9.549, 3.16, 24.979], [0.794, 0.574, 23.88], [6.051, 4.41, 23.394], [0.798, 2.009, 25.408], [2.719, 7.447, 15.513], [0.865, 0.45, 21.695], [9.711, 6.216, 19.871], [9.543, 8.403, 24.973], [9.61, 9.696, 21.251], [4.29, 9.693, 25.349], [7.794, 7.251, 25.401], [4.29, 5.358, 21.814], [2.692, 0.465, 19.747], [4.839, 8.057, 17.593], [0.627, 8.828, 17.462], [7.794, 5.819, 23.875], [5.927, 9.235, 21.335], [7.671, 0.297, 21.715], [2.33, 6.135, 19.872], [4.197, 6.998, 19.435], [2.068, 3.568, 17.492], [2.652, 9.608, 21.252], [4.292, 7.253, 25.401], [4.294, 4.448, 25.347], [2.369, 4.668, 21.332], [1.099, 1.823, 20.106], [0.79, 9.694, 25.345], [4.293, 5.822, 23.875], [6.692, 8.627, 16.538], [7.832, 5.704, 21.67], [7.799, 2.006, 25.416], [4.295, 0.574, 23.887], [0.796, 4.449, 25.342], [9.872, 10.329, 18.024], [6.048, 9.661, 23.396], [2.545, 6.941, 23.577], [6.049, 3.157, 24.981], [2.547, 1.689, 23.593], [9.5, 0.728, 19.862], [6.044, 6.935, 23.584], [7.399, 5.013, 19.22], [2.542, 9.664, 23.391], [9.547, 4.414, 23.391], [2.548, 3.16, 24.977], [6.048, 1.686, 23.6], [7.155, 1.622, 20.198], [3.672, 5.628, 17.566], [9.545, 1.689, 23.595], [7.796, 0.572, 23.888], [0.707, 5.67, 21.831], [2.148, 9.698, 14.048], [7.99, 8.366, 21.269], [2.544, 8.405, 24.97], [4.385, 0.126, 21.839], [6.149, 4.552, 21.102], [0.794, 5.824, 23.869], [7.799, 4.447, 25.349], [9.539, 9.664, 23.394], [9.584, 4.485, 21.2], [0.89, 7.496, 19.192], [0.795, 7.253, 25.397], [8.7, 4.332, 17.039], [6.659, 4.858, 14.697], [9.531, 8.717, 19.367], [5.881, 10.304, 19.589], [5.416, 1.814, 15.874], [7.298, 2.911, 15.106], [10.441, 8.442, 14.822], [4.232, 6.446, 16.061], [6.118, 6.824, 15.698], [7.955, 3.157, 21.207], [8.912, 7.545, 13.8], [4.138, 1.715, 17.752], [7.664, 2.38, 18.418], [4.01, 3.644, 18.487], [6.434, 10.126, 12.232], [0.766, 1.236, 18.092], [10.679, 4.281, 17.525], [0.611, 6.034, 17.576], [0.704, 3.19, 21.526], [7.712, 7.816, 17.984], [2.758, 10.237, 16.665], [0.65, 0.237, 13.418], [1.545, 8.921, 15.679], [10.355, 3.64, 19.243], [6.399, 4.65, 12.757], [2.036, 1.775, 16.41], [4.905, 5.087, 19.526], [9.488, 1.184, 13.614], [10.495, 6.99, 12.699], [8.572, 0.39, 16.658], [0.574, 0.501, 15.46], [5.552, 2.791, 20.239], [4.077, 10.16, 18.244], [0.213, 9.451, 12.106], [9.08, 1.883, 15.411], [8.039, 7.15, 19.757], [4.588, 5.03, 14.944], [2.735, 3.176, 20.004], [5.96, 3.834, 17.143]]}, "run_times": ["melt and quench of 2 cells with the learned potential PET-MAD, 64 runs (183 atoms): 2,606 to 5,944 s each on 4 vCPUs (AMD EPYC, Intel Xeon).", "r²SCAN relaxation, 127 runs (183 atoms): 111 to 763 s each on 16 vCPUs (AMD EPYC, Intel Xeon).", "HSE06 single point, 4 runs (183 atoms): 611 to 882 s each on 16 vCPUs (AMD EPYC, Intel Xeon)."]}